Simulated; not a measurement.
{"formula": "Fe7Ni5P4", "space_group": "P1", "property": "magnetic ground state among collinear orders", "method": {"name": "r²SCAN", "program": "dft", "known_error": "On metals of V to Ni other than oxides and halides in our tests, it told rightly whether a magnet has a net moment or is an antiferromagnet in 82 of 96, made strong magnets' net moments 14% too large on average, and gave moments to 13 of 22 that have no magnetic order. Its competing phases and elements may have used any of our builds. Put on one zero, their energies agreed within 0.13 meV per atom in nine of ten, but about one magnetic run in fifty ended in another state."}, "notes": ["The moments are spins alone, and a site's is that within a sphere whose radius is about 0.4 of its atom's shortest bond.", "A label such as Fe1 counts that element's sites, in the structure's order.", "Moments that are too large can reverse the polarisation's sign, as they do in iron.", "r²SCAN puts the magnetic metals Cr, Fe and Co too low in energy beside many of their compounds, so one that has been made can seem unstable, most of all where that element is among its competing phases.", "In our tests r²SCAN made most magnetic metals' net moments too large, a few by over half. A weak moment can be several times too large, and even a large one may not be real."], "caution": "Some of these results are doubtful; see the notes after them.", "values": {"magnetic_order": "ferromagnetic", "kind_of_order_is_decided_in_this_method": true, "net_moment_μB_per_formula_unit": 17.4, "magnetisation_T": 1.14, "site_moments_μB": {"Fe1": 2.74, "Fe2": 2.06, "Fe3": 2.74, "Fe4": 2.69, "Fe5": 2.19, "Fe6": 2.09, "Fe7": 2.72, "Ni1": 0.18, "Ni2": 0.22, "Ni3": 0.06, "Ni4": 0.27, "Ni5": 0.22, "P1": -0.05, "P2": -0.05, "P3": -0.06, "P4": -0.04}, "spin_polarisation_at_fermi_level_percent": -41, "list_of_orders": [{"order": "parallel spins", "energy_meV_per_magnetic_atom": 0}, {"order": "spins opposed in none of the Fe3–Fe4 pairs at 2.37 Å, none of the Fe5–Fe6 pairs at 2.51 Å, none of the Fe3–Fe6 pairs at 2.61 Å, none of the Fe1–Fe2 pairs at 2.61 Å, all of the Fe4–Fe5 pairs at 2.66 Å and none of the Fe2–Fe5 pairs at 2.72 Å", "energy_meV_per_magnetic_atom": 14.3}, {"order": "spins opposed in none of the Fe3–Fe4 pairs at 2.37 Å, all of the Fe5–Fe6 pairs at 2.51 Å, none of the Fe3–Fe6 pairs at 2.61 Å, none of the Fe1–Fe2 pairs at 2.61 Å, none of the Fe4–Fe5 pairs at 2.66 Å and none of the Fe2–Fe5 pairs at 2.72 Å", "energy_meV_per_magnetic_atom": 15.9}, {"order": "spins opposed in all of the Fe3–Fe4 pairs at 2.37 Å, none of the Fe5–Fe6 pairs at 2.51 Å, all of the Fe3–Fe6 pairs at 2.61 Å, none of the Fe1–Fe2 pairs at 2.61 Å, none of the Fe4–Fe5 pairs at 2.66 Å and none of the Fe2–Fe5 pairs at 2.72 Å", "energy_meV_per_magnetic_atom": 116}]}, "structure": {"cell": {"a": 4.41, "b": 6.717, "c": 6.711, "alpha": 83.18, "beta": 71.1, "gamma": 71.04}, "sites": [["Fe", "1a", 0, 0, 0], ["Fe", "1a", 0.0392, 0.8594, 0.6436], ["Fe", "1a", 0.3726, 0.1514, 0.2194], ["Fe", "1a", 0.5129, 0.2207, 0.851], ["Fe", "1a", 0.6139, 0.5873, 0.7053], ["Fe", "1a", 0.6822, 0.7923, 0.3651], ["Fe", "1a", 0.7786, 0.372, 0.062], ["Ni", "1a", 0.0843, 0.2415, 0.6435], ["Ni", "1a", 0.1861, 0.5754, 0.0868], ["Ni", "1a", 0.3259, 0.5183, 0.4287], ["Ni", "1a", 0.6249, 0.7957, 0.9864], ["Ni", "1a", 0.7566, 0.1374, 0.422], ["P", "1a", 0.1012, 0.528, 0.7913], ["P", "1a", 0.1976, 0.8452, 0.278], ["P", "1a", 0.4712, 0.9502, 0.6911], ["P", "1a", 0.8959, 0.4271, 0.3724]], "relaxed_in": "r²SCAN", "starting_structure": "a calculated one from the Materials Project"}, "ground_state": {"method": "r²SCAN", "program": "dft", "energy_above_hull_meV_per_atom": 12}, "notes_on_the_results": {"notes": ["By their coarse meshes of k-points, the list's energies can be several meV off.", "The polarisation is averaged over about 0.1 eV, and is negative since it favours the minority spin.", "This is the lowest state found from 52 collinear starts. The list's distances and energies, per Fe, are from rougher runs with fewer k-points, on the structure relaxed from parallel spins. With the two compared states relaxed and with the full k-points, the best other state (spins opposed in none of the Fe3–Fe4 pairs at 2.37 Å, all of Fe5–Fe6 at 2.51 Å, none of Fe3–Fe6 at 2.61 Å, none of Fe1–Fe2 at 2.61 Å, none of Fe4–Fe5 at 2.66 Å and none of Fe2–Fe5 at 2.72 Å) lies 5.6 meV per Fe higher. The list leaves out further states, from +19.2 up."]}}